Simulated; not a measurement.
{"formula": "Sr2TiO4", "space_group": "I4/mmm", "property": "core-level shift in X-ray photoemission", "of": {"line": "Sr 3d", "reference": "strontium, in space group 225"}, "method": {"name": "r²SCAN without spin–orbit coupling, with a core electron taken out of one atom in a supercell of 63 atoms, and the valence electrons relaxed (ΔSCF). Our own script subtracts the reference crystal's result", "program": "VASP 6.6.1, with our DFT code and pydefect 0.10.1 for a charged supercell's images", "known_error": "In our tests on 16 lines of oxides with a gap, 11 shifts were 0.4 to 1.5 eV above the measured ones, by 1.1 on average, and the others, which were Ti's and those of the narrow-gap Bi₂O₂Se, were up to 0.8 below them."}, "notes": ["The hole leaves the supercell charged. The screening part includes a correction of +0.48 eV for its periodic images, with the electrons' permittivity of 4.4 to 4.6 that our DFT code gives in r²SCAN.", "Counted from the valence band's top, as the known error's measurements of such crystals are too, a shift tells as much of that top as of the atom's charge. Counted from the Fermi level, as most spectra are, the line would lie higher by up to that top's real distance from the conduction band. The top is r²SCAN's, whose error differs between kinds of state, so a small shift between two crystals with unlike tops may be the functional's.", "A positive shift is a higher binding energy than the reference's. The initial-state part is from the level's depth in the ground state, and the screening part is positive where the hole is screened less well than in the reference. Satellites, vibrations and surfaces are left out.", "The level's depth is from the crystal's own cell, and the screening part from two runs of the supercell with the same settings, with the hole and without. There the hole's atom is a species of its own, and the others may have softer PAW files.", "The reference was calculated at its measured structure.", "The remaining notes are on the crystal's structure and ground state.", "The gap in r²SCAN is typically 20 to 30% too narrow, by our tests."], "caution": "The crystal's structure or ground state is in some doubt; see the notes after the results.", "structure": {"cell": {"a": 3.889, "c": 12.586}, "sites": [["Sr", "4e", 0, 0, 0.3547], ["Ti", "2a", 0, 0, 0], ["O", "4c", 0, 0.5, 0], ["O", "4e", 0, 0, 0.1578]], "relaxed_in": "r²SCAN", "starting_structure": "a measured one from the Crystallography Open Database"}, "values": {"binding_energy_from_the_valence_band_top_eV": 131.12, "binding_energy_shift_eV": -3.08, "initial_state_part_eV": -4.63, "screening_part_eV": 1.55, "counted_from": "the valence band's top", "reference_counted_from": "the Fermi level"}, "ground_state": {"method": "r²SCAN", "program": "our DFT code", "energy_above_hull_meV_per_atom": 0, "magnetic_order": "none"}, "notes_on_the_results": {"notes": ["The remaining notes are on the crystal's structure and ground state.", "Learned potentials relaxed some other structures of this formula and put them higher, and DFT didn't calculate them, so one may still be lower."]}, "run_times": {"this_property": ["Our DFT code, r²SCAN DFPT permittivity and Born charges with their ground state (7 atoms, 243 k-points, 400-point k-mesh for the field's response in a reduced basis): 45 s on 16 vCPUs (AMD EPYC).", "pydefect, image-charge correction: 4 s on 4 vCPUs (AMD EPYC).", "Its runs, timed or not, include those on its reference."]}}